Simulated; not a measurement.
{"formula": "CuHg2AlSe4", "space_group": "I-4", "property": "point defect", "of": {"defect": "Mg on Al's site"}, "method": {"name": "HSE06 supercell at one k-point, with the atoms held where r²SCAN+rVV10 left them after a search in PBEsol, and corrected for its size", "program": "VASP 6.6.1, with our DFT code for the band gap and the permittivities, our DFT code for the step to the valence-band top, and pydefect 0.10.1 for the correction", "known_error": "Only two deep acceptors' levels were checked, which were 0.06 and 0.13 eV deeper than measured. Any check of this hybrid's levels against measurement, here or in the notes, used r²SCAN's step from the supercell's highest filled level to the valence-band top. None was repeated with the hybrid's own step, which is used here. That step is calculated in our DFT code, and is taken to be the same in VASP."}, "notes": ["Charges from +1 to −1 were calculated, in a supercell of 48 atoms whose images lie 10.9 Å apart. There, at one mean-value k-point, away from Γ, VASP relaxed eight defect structures with PBEsol, and then, with r²SCAN+rVV10, the best at each charge that the defect held. A relaxation stops, often at its first step in the second functional, once it is predicted to gain under 4 meV more in the first or 8 meV in the second, and that gain is counted. One that runs out of steps may have up to 50 meV left. The size correction (after Kumagai and Oba) uses a static permittivity of 16.1 to 18.8 by axis, from our DFT code's perturbation theory with r²SCAN. That functional gives this crystal a direct gap of only 0.18 eV, so the permittivity is a rough one, from a coarse k-mesh that avoids the points of high symmetry.", "Only the nearest neighbours are listed, so longer bonds may be left out.", "The remaining notes are on the crystal's structure and ground state.", "r²SCAN+rVV10 puts Cu's and Ag's filled d levels too high, so such a compound's gap is typically 0.6 to 1.1 eV too narrow, and can close."], "caution": "Some of these results are doubtful; see the notes after them.", "values": {"host_band_gap_eV": 0.87, "stable_charges": [0, -1], "transition_levels": [{"charges": "0/-1", "above_valence_band_eV": null, "below_conduction_band_eV": null}]}, "structure": {"cell": {"a": 5.887, "c": 11.466}, "sites": [["Cu", "2a", 0, 0, 0], ["Hg", "2b", 0, 0, 0.5], ["Hg", "2c", 0, 0.5, 0.25], ["Al", "2d", 0, 0.5, 0.75], ["Se", "8g", 0.21, 0.2506, 0.8758]], "relaxed_in": "r²SCAN+rVV10", "starting_structure": "a calculated one from the Alexandria database"}, "ground_state": {"method": "r²SCAN+rVV10", "program": "our DFT code", "energy_above_hull_meV_per_atom": 7, "magnetic_order": "none"}, "notes_on_the_results": {"notes": ["VASP then ran HSE06 on two of the defect's structures and on the perfect cell, with the atoms held. Those are the states that were stable in r²SCAN or might become so, and the hybrid hasn't tested any other charge. The valence-band top is the perfect cell's highest level, moved by HSE06's own step from its k-point to the true top, and the gap of 0.9 eV is HSE06's by our DFT code. These values leave out spin–orbit coupling, which narrows the ground state's gap by 0.05 eV. The step from the perfect cell's highest filled level to the valence-band top is 0.14 eV, by two HSE06 runs in our DFT code on r²SCAN+rVV10's structures: the perfect supercell at its one k-point, and the crystal's own cell on a k-mesh. Having only one k-point shifts that level, usually downwards through the exact exchange, and counting the step from it cancels that error.", "A carrier is widely spread in the hybrid. In so small a cell its exchange with itself and the size correction then make its level too deep, so that isn't settled. In our tests such acceptors came out 0.15 to 0.35 eV deeper than measured.", "As the Fermi level rises through the gap, the defect's charge goes from 0 to −1. (0/−1) isn't settled, and came out 0.17 eV above the valence-band top and 0.71 eV below the conduction-band bottom. No positive state was found to be stable in the gap.", "Counting from the valence-band top, the study from r²SCAN+rVV10's energies, in the same gap, has (0/−1) shallow, about 0.023 eV from the valence-band top by a hydrogen-like model.", "At a charge of −1, it has 4 Se at 2.51 Å, where Al had 4 Se at 2.40 Å. At a charge of 0, with one unpaired electron and 41% of the atoms' spin on four Cu and two Se, it has 4 Se at 2.52 Å, where Al had 4 Se at 2.40 Å.", "At a charge of 0 a carrier has a wide orbital, which in so small a cell gains up to 0.11 eV too much by exchange with itself, so it may be bound that much less."]}, "run_times": {"this_property": ["Our DFT code, r²SCAN single point, 2 runs (8 atoms): 8 s (4×4×4 k-mesh) and 17 s (200 k-points) on 4 vCPUs (AMD EPYC).", "Our DFT code, r²SCAN single point with band energies, 4 runs (8 atoms): from 13 s (128 k-points, bands at 3 k-points) to 29 s (128 k-points, bands at 97 k-points) on 4 vCPUs (AMD EPYC), summing to 69 s.", "Our DFT code, HSE06 single point with band energies, 2 runs (8 atoms, 75 k-points): 59 s (bands at 1 k-point) and 81 s (bands at 3 k-points) on 16 vCPUs (AMD EPYC).", "Our DFT code, HSE06 single point (8 atoms, 75 k-points): 58 s on 16 vCPUs (AMD EPYC).", "Our DFT code, r²SCAN DFPT permittivity and Born charges with their ground state (8 atoms, 4×4×4 k-mesh): 3.1 min on 16 vCPUs (AMD EPYC).", "Our DFT code, r²SCAN DFPT Γ-point phonons with their ground state (8 atoms, 4×4×4 k-mesh): 12 min on 16 vCPUs (AMD EPYC).", "pydefect, finite-size charge corrections, 8 runs: 2 s each on 4 vCPUs, summing to 16 s.", "Our DFT code, HSE06 single point of the perfect supercell for the step to the valence-band top (48 atoms, 1 k-point): 29 s on 16 vCPUs (Intel Xeon).", "Our DFT code, HSE06 single point with band edges for the step to the valence-band top (8 atoms, 125 k-points): 34 s on 16 vCPUs (Intel Xeon).", "Its runs, timed or not, include those on the perfect crystal, and the semilocal search for the defect's structures."]}}